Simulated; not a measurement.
{"series": "Capture at the (+2/+1) level of Br on an anion's site, in several hosts", "what_changes": "the host", "about": "These values are gathered from the members' own records, and the series may have further members that aren't given here. A pair of members is compared in the methods that have both. The methods disagree on it if two put it in opposite orders, each by more than any stated margin, and it's otherwise too close to tell if one is within that margin. Signs are counted likewise. A percentage is null where the mean size is within the margin. Agreement between methods doesn't show that they're right.", "quantities": [{"quantity": "the level above the valence band, in eV", "methods_and_checks": ["DFT, in supercells of 120 to 224 sites, with the screened hybrid HSE06, r²SCAN with 1/ε∞ of exact exchange (DD-r²SCAN), the middle-range hybrid HISS and plain r²SCAN. Each has its own band edges and its own curves, along the line between the two charges' minima. A small v is a vacancy. HSE06's levels passed their lab check, missing 55 measured ones, mostly in Si, Ge and GaN, by 0.13 eV on average (10% of the gap), while HISS's and r²SCAN's failed it. HSE06's differences within a host missed by 0.14 eV, nearly their own mean size, its only three in oxides were about 0.4 eV too shallow, and no gate oxide or silicon nitride was checked."], "members": [{"member": "Br_O in bixbyite In₂O₃", "note": "Its own record has further notes. It's outside the gap in r²SCAN.", "HSE06": 0.37, "HISS": 0.79}, {"member": "Br_O in β-Ga₂O₃", "note": "It lies on site 1 of O's 3 kinds (3 Ga at a mean 1.91 Å in the crystal). +2 is never the stable charge.", "DD-r²SCAN": 0.92, "HISS": 0.74}, {"member": "Br_O in monoclinic HfO₂", "note": "It lies on site 2 of O's 2 kinds (3 Hf at a mean 2.08 Å in the crystal). +2 is never the stable charge. Its own record has further notes. In Br_O(+2), Br has left its site.", "HSE06": 0.66, "DD-r²SCAN": 1.07, "HISS": 1.09, "r²SCAN": 0.02}]}, {"quantity": "the mean of the two charges' relaxation energies, in eV", "methods_and_checks": ["DFT, in supercells of 120 to 224 sites, with the screened hybrid HSE06, r²SCAN with 1/ε∞ of exact exchange (DD-r²SCAN), the middle-range hybrid HISS and plain r²SCAN. Each has its own band edges and its own curves, along the line between the two charges' minima. A small v is a vacancy. These missed their lab check: 20 in HSE06, mostly in GaN, were too large by 0.17 eV on average (53% of their mean), as an offset and not a factor, though changes within a host were good to 28%."], "members": [{"member": "Br_O in bixbyite In₂O₃", "note": "Its own record has further notes. HSE06's, DD-r²SCAN's and r²SCAN's rest on an extended curve.", "HSE06": 1.11, "DD-r²SCAN": 1.22, "HISS": 1.31}, {"member": "Br_O in β-Ga₂O₃", "note": "It lies on site 1 of O's 3 kinds (3 Ga at a mean 1.91 Å in the crystal). +2 is never the stable charge. HSE06's and DD-r²SCAN's rest on an extended curve.", "HSE06": 1.17, "DD-r²SCAN": 1.35, "HISS": 1.4}, {"member": "Br_O in monoclinic HfO₂", "note": "It lies on site 2 of O's 2 kinds (3 Hf at a mean 2.08 Å in the crystal). +2 is never the stable charge. Its own record has further notes. In Br_O(+2), Br has left its site. HSE06's and r²SCAN's rest on an extended curve.", "HSE06": 1.29, "DD-r²SCAN": 1.33, "HISS": 1.44, "r²SCAN": 1.02}]}, {"quantity": "the classical barrier to capturing an electron, in eV, where the level is in the gap and the curves give one under 2.5", "methods_and_checks": ["DFT, in supercells of 120 to 224 sites, with the screened hybrid HSE06, r²SCAN with 1/ε∞ of exact exchange (DD-r²SCAN), the middle-range hybrid HISS and plain r²SCAN. Each has its own band edges and its own curves, along the line between the two charges' minima. A small v is a vacancy. These missed their lab check: half of 16 in HSE06 were 0.12 to 2.3 eV where the measured activation energy is under 0.09, so a high one doesn't show that the real capture is slow."], "members": [{"member": "Br_O in bixbyite In₂O₃", "note": "Its own record has further notes."}, {"member": "Br_O in β-Ga₂O₃", "note": "It lies on site 1 of O's 3 kinds (3 Ga at a mean 1.91 Å in the crystal). +2 is never the stable charge."}, {"member": "Br_O in monoclinic HfO₂", "note": "It lies on site 2 of O's 2 kinds (3 Hf at a mean 2.08 Å in the crystal). +2 is never the stable charge. Its own record has further notes. In Br_O(+2), Br has left its site. r²SCAN's rests on an extended curve."}]}, {"quantity": "the classical barrier to capturing a hole, in eV, where the level is in the gap and the curves give one under 2.5", "methods_and_checks": ["DFT, in supercells of 120 to 224 sites, with the screened hybrid HSE06, r²SCAN with 1/ε∞ of exact exchange (DD-r²SCAN), the middle-range hybrid HISS and plain r²SCAN. Each has its own band edges and its own curves, along the line between the two charges' minima. A small v is a vacancy. These missed their lab check: half of 16 in HSE06 were 0.12 to 2.3 eV where the measured activation energy is under 0.09, so a high one doesn't show that the real capture is slow."], "members": [{"member": "Br_O in bixbyite In₂O₃", "note": "Its own record has further notes. DD-r²SCAN's rests on an extended curve.", "DD-r²SCAN": 0.02, "HISS": 0.05}, {"member": "Br_O in β-Ga₂O₃", "note": "It lies on site 1 of O's 3 kinds (3 Ga at a mean 1.91 Å in the crystal). +2 is never the stable charge. DD-r²SCAN's and HISS's rest on an extended curve.", "DD-r²SCAN": 0.03, "HISS": 0.07}, {"member": "Br_O in monoclinic HfO₂", "note": "It lies on site 2 of O's 2 kinds (3 Hf at a mean 2.08 Å in the crystal). +2 is never the stable charge. Its own record has further notes. In Br_O(+2), Br has left its site. HSE06's and r²SCAN's rest on an extended curve.", "HSE06": 0.06, "DD-r²SCAN": 0.0, "HISS": 0.01}]}]}